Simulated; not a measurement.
{"formula": "TiFe2B4", "space_group": "Immm", "property": "plasma frequency and Fermi velocity", "method": {"name": "r²SCAN", "program": "The DFT code and BoltzTraP2 26.3.1", "known_error": "In our tests on 28 metals, its plasma frequencies missed the measured ones by 13% in the median and were mostly too high, most of all in the magnets Fe and FeSn, at 1.7 and 2.6 times the measured."}, "notes": ["BoltzTraP2 interpolated the bands from 554 irreducible k-points. The sums over the Fermi surface are at 300 K, without spin–orbit coupling. The plasma frequency is Drude's, unscreened. All electrons are taken to have one mean free path λ, which isn't calculated. Correlations that make electrons heavier are left out.", "These are the figures of the magnetic order that is given, and can change much with that order.", "The remaining notes are on the crystal's structure and ground state.", "r²SCAN puts the magnetic metals Cr, Fe and Co too low in energy beside many of their compounds, so one that has been made can seem unstable, most of all where that element is among its competing phases.", "r²SCAN can give a metal moments that are too large, or that the real one lacks, and can choose the wrong order."], "caution": "The crystal's structure or ground state is in some doubt; see the notes after the results.", "values": {"plasma_frequency_eV": 3.8, "rms_fermi_velocity_1e5_m_per_s": 3.74, "resistivity_times_mean_free_path_1e-16_ohm_m2": 13.5, "lowest_plasma_frequency_eV": 3.61, "highest_plasma_frequency_eV": 4.11, "resistivity_times_mean_free_path_along_best_axis_1e-16_ohm_m2": 11.4, "resistivity_times_mean_free_path_along_worst_axis_1e-16_ohm_m2": 15.1, "spin_polarisation_of_current_percent": -3}, "structure": {"cell": {"a": 2.98, "b": 3.082, "c": 12.741}, "sites": [["Ti", "2a", 0, 0, 0], ["Fe", "4j", 0.5, 0, 0.1888], ["B", "4i", 0, 0, 0.431], ["B", "4j", 0.5, 0, 0.3585]], "relaxed_in": "r²SCAN", "starting_structure": "a calculated one from the Alexandria database"}, "ground_state": {"method": "r²SCAN", "program": "dft", "energy_above_hull_meV_per_atom": 55, "magnetic_order": "ferromagnetic", "kind_of_order_is_decided_in_this_method": false}, "notes_on_the_results": {"notes": ["The plasma frequency is 4.11 eV along b, 3.66 along a and 3.61 along c, with a root mean square of 3.80.", "The resistivity times λ is 11.4 × 10⁻¹⁶ Ω m² along b, 14.7 along a and 15.1 along c, with a harmonic mean of 13.5.", "The mean plasma frequency is 2.64 eV for the majority spin and 2.73 eV for the minority spin, which add in squares. In these sums the two spins have 0.15 and 0.18 states per eV and atom, with root-mean-square velocities of 3.87 and 3.64 × 10⁵ m/s. With one relaxation time, the current's spin polarisation is 3%, in favour of the minority spin.", "The remaining notes are on the crystal's structure and ground state.", "The magnetic order is undecided, since the lowest states are too close to rank with confidence."]}, "run_times": {"this_property": ["r²SCAN single point with band energies, 3 runs (7 atoms, 1,600 k-points, spin-polarised): from 11 s (bands at 214 k-points) to 15 s (bands at 554 k-points) on 16 vCPUs (AMD EPYC), summing to 40 s.", "BoltzTraP2, band interpolation and Boltzmann transport, 2 runs (7 atoms, 9 bands): 8 s (214 irreducible k-points) and 10 s (554 irreducible k-points) on 4 vCPUs (AMD EPYC).", "Together these used 12 vCPU-minutes."]}}